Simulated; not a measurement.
{"formula": "CaMn(CO3)2", "space_group": "R-3", "property": "electronic permittivity and Born charges", "method": {"name": "HSE06 perturbation theory, with the ions held, on the structure from r²SCAN+U (U = 1.7 eV on Mn), in its magnetic order and averaged over that order's domains", "program": "dft", "known_error": "In our tests of HSE06 on 15 magnetic insulators, beside four in which it gave no value or didn't finish, the electronic permittivity was typically 6% from the measured one, and no crystal's mean error was much over 10%, except in two compounds of Eu, whose values were 20 and 51% too high."}, "notes": ["The indices and the reflectance, at normal incidence, hold well below the gap and above the vibrations, and the polarisability is by Clausius and Mossotti's relation. A single permittivity is a mean over directions, and the single index and the reflectance follow from the mean electronic permittivity. The principal indices are listed lowest first, and the birefringence is their spread.", "Tensors have x along a and y in the plane of a and b, and a Born tensor is that of the atom at its site's listed position, with a row for each direction of the field.", "The structure's stability wasn't tested in HSE06.", "The remaining notes are on the crystal's structure and ground state.", "In our tests on oxides of divalent Mn or Ni, the gap in r²SCAN with a U was mostly too narrow, by up to 1.8 eV.", "r²SCAN+U can choose the wrong magnetic order, or give one to a crystal that really has none."], "values": {"electronic_permittivity": 2.78, "refractive_index": 1.67, "principal_refractive_indices": [1.537, 1.727, 1.727], "birefringence": 0.189, "reflectance_below_the_gap": 0.062, "electronic_polarisability_Å3_per_formula_unit": 9.98, "electronic_permittivity_tensor": [[2.98, 0, 0], [0, 2.98, 0], [0, 0, 2.36]], "born_charges_e": [{"site": "Ca", "mean": 2.49, "tensor": [[2.47, 0.18, 0], [-0.18, 2.47, 0], [0, 0, 2.51]]}, {"site": "Mn", "mean": 2.47, "tensor": [[2.58, -0.23, 0], [0.23, 2.58, 0], [0, 0, 2.26]]}, {"site": "C", "mean": 2.35, "tensor": [[3.34, 0.13, 0], [-0.13, 3.34, 0], [0, 0, 0.37]]}, {"site": "O", "mean": -1.61, "tensor": [[-1.5, 0.5, 0.2], [0.57, -2.41, 0.15], [0.19, 0.1, -0.92]]}]}, "measured": ["Measured: refractive index 1.54 (kutnahorite, at 589 nm, along c).", "Measured: refractive index 1.535 (kutnohorite, at 589 nm, along c).", "Measured: refractive index 1.536 (single crystal, at 589 nm, along c).", "Measured: size of the birefringence 0.19 (kutnahorite, at 589 nm)."], "structure": {"cell": {"a": 4.891, "c": 16.289}, "sites": [["Ca", "3a", 0, 0, 0], ["Mn", "3b", 0, 0, 0.5], ["C", "6c", 0, 0, 0.2454], ["O", "18f", 0.0195, 0.2722, 0.2462]], "relaxed_in": "r²SCAN+U (U = 1.7 eV on Mn)", "starting_structure": "a calculated one from the Open Quantum Materials Database"}, "ground_state": {"method": "r²SCAN+U", "program": "dft", "energy_above_hull_meV_per_atom": 0, "magnetic_order": "antiferromagnetic"}, "run_times": {"this_property": ["HSE06 single point (20 atoms, 18 k-points, spin-polarised): 15 s on 16 vCPUs (AMD EPYC).", "HSE06 DFPT permittivity and Born charges with their ground state (20 atoms, 18 k-points, spin-polarised): 4.9 min on 16 vCPUs (AMD EPYC).", "Together these used 82 vCPU-minutes."]}}